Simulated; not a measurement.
{"formula": "Li12PuN6", "space_group": "R-3", "property": "relaxed structure and formation energy", "method": {"name": "r²SCAN", "program": "dft", "known_error": "On compounds of Pa to Cm in our tests, with or without rVV10, it missed over 50 measured formation enthalpies by 0.07 to 0.08 eV per atom and 147 volumes by 2.2% on average."}, "notes": ["A learned potential took the relaxation's first steps, and DFT finished it. No distortion of lower symmetry was looked for, except any that an order of spins or orbitals brings, so the crystal may be unstable against one.", "The values with spin–orbit coupling rest on a further run, with no atom moved and the spins started along c. All the others leave it out. With Pa to Cm we haven't tested the coupling's effect on the formation energy against measurement, and it can differ much between functionals and between programs.", "The hull is built from a list of measured and predicted phases of these elements, in the same method. Most of those were relaxed by a learned potential and then loosely by DFT, which in a few left the potential's cell as it was.", "In our tests the cohesive energies of Th to Cm missed by up to 1 eV per atom.", "The density takes Pu's mass number as 244.", "A label such as Li1 counts that element's sites, in the structure's order.", "The formation energy is relative to bcc Li, distorted δ-Pu (not its usual form, antiferromagnetic in r²SCAN, unlike the real metal) and N₂ molecules.", "Our list of phases has no other structure of this formula, so none was compared.", "A partly filled 5f shell has several states in r²SCAN, and a calculation can end in one that is up to 0.1 eV per atom above the lowest, with another gap and another ranking of the magnetic orders.", "The moments on plutonium are the spins alone, without the orbital moment, which opposes the spin and is usually as large or larger. The real moments on plutonium, and their order, may be quite different, or they may vanish.", "Plutonium has no stable isotope, so this crystal is radioactive.", "With spin–orbit coupling a gap in r²SCAN is usually too narrow, so it needn't be nearer the real one than the gap without.", "r²SCAN can choose the wrong magnetic order, or give one to a crystal that really has none."], "structure": {"cell": {"a": 11.112, "c": 5.559}, "sites": [["Li", "18f", 0.0346, 0.1776, 0.3903], ["Li", "18f", 0.0447, 0.5785, 0.6563], ["Pu", "3a", 0, 0, 0], ["N", "18f", 0.0333, 0.1762, 0.7671]], "relaxed_in": "r²SCAN", "before_relaxation": {"source": "a guess, made by putting other elements into another crystal's structure, and relaxing or resizing it with learned potentials", "space_group": "R-3", "cell": {"a": 11.159, "c": 5.559}, "sites": [["Li", "18f", 0.0356, 0.1771, 0.3896], ["Li", "18f", 0.0455, 0.5797, 0.6551], ["Pu", "3a", 0, 0, 0], ["N", "18f", 0.0345, 0.1757, 0.7706]]}}, "values": {"formation_energy_eV_per_atom": -0.641, "energy_above_hull_meV_per_atom": 0, "cohesive_energy_eV_per_atom": 3.32, "band_gap_eV": 0.87, "gap_is_direct": false, "least_direct_gap_eV": 0.92, "density_g_per_cm3": 3.45, "volume_Å3_per_atom": 10.43, "magnetic_order": "antiferromagnetic", "kind_of_order_is_decided_in_this_method": true, "net_moment_μB_per_formula_unit": 0.0, "formation_energy_with_spin_orbit_eV_per_atom": -0.661, "band_gap_with_spin_orbit_eV": 0.59, "dimensions_of_bonding": 3, "is_polar": false, "nearest_neighbours_Å": {"Li–N": 2.0, "Pu–N": 2.22}, "neighbours": {"Li1": "3 N (1 at 2.00, 1 at 2.02 and 1 at 2.09 Å) [LiN₃, with angles of 102, 115 and 116°]", "Li2": "3 N (1 at 2.01, 1 at 2.02 and 1 at 2.05 Å) [LiN₃, flat, with angles of 101, 111 and 147°]", "Pu": "6 N at 2.22 Å [PuN₆ octahedron]", "N": "6 Li at 2.00 to 2.09 Å and 1 Pu at 2.22 Å"}, "shortest_distances_of_other_pairs_Å": {"Li–Li": 2.18, "Li–Pu": 2.83}, "lowest_mixture_of_other_formulas": [{"formula": "Li3N", "space_group": "P6/mmm", "share_of_atoms": 0.632, "formation_energy_eV_per_atom": -0.446, "structure_is_from": "the Materials Project"}, {"formula": "Li2PuN2", "space_group": "P-3m1", "share_of_atoms": 0.263, "formation_energy_eV_per_atom": -1.065, "structure_is_by_analogy": true}, {"formula": "LiN", "space_group": "Immm", "share_of_atoms": 0.105, "formation_energy_eV_per_atom": -0.388, "structure_is_from": "OQMD"}], "energy_above_that_mixture_meV_per_atom": -38}, "notes_on_the_results": {"notes": ["Through its 3 N, Li1 shares edges with 2 Li and 1 Pu, and corners with 11 Li (Li–N–Li 75 to 167°) and 1 Pu. Through its 3 N, Li2 shares edges with 1 Li and 1 Pu, and corners with 13 Li (Li–N–Li 75 to 167°) and 1 Pu. Through its 6 N, Pu shares edges with 12 Li, and corners with 12 Li.", "The relaxed crystal is itself among the listed phases, one built by analogy with a form of Li₁₂NpN₆.", "Its gap is called direct or indirect in the zone of the magnetic cell, which is twice as large as the crystal's primitive cell and folds its bands. r²SCAN puts the filled 5f levels of plutonium too high and the empty ones too low, so the real gap may be much wider than r²SCAN's.", "A run with spin–orbit coupling can settle in several states, so it was started both afresh and from the saved density of a run without the coupling. The start from the density gives the values with the coupling, since it ended 113 meV per Pu atom below the fresh start, which had a gap of 0.16 eV. These starts can't rule out a still lower state. Each run that read the density was on the DFT code, and its time includes a repeat of the run that saved it."]}, "run_times": {"relaxation_and_ground_state": ["The learned potential PET-OMat, first guess at the structure, which DFT may not use (19 atoms): 8 s on 4 vCPUs (AMD EPYC).", "r²SCAN single point, 3 runs (19 atoms): from 9 s (80 k-points, light settings) to 41 s (54 k-points, spin-polarised) on 4 vCPUs (Intel Xeon), summing to 79 s.", "r²SCAN single point, 14 runs (spin-polarised): from 8 s (38 atoms, 54 k-points, light settings) to 1.8 min (38 atoms, 64 k-points, light settings) on 16 vCPUs, summing to 8.6 min.", "r²SCAN relaxation (19 atoms, 112 k-points, spin-polarised, 5 steps): 56 s on 16 vCPUs (Intel Xeon).", "r²SCAN single point with band energies, 3 runs (38 atoms, spin-polarised): from 24 s (54 k-points, bands at 11 k-points) to 1.9 min (5×5×5 k-mesh, bands at 71 k-points) on 16 vCPUs (Intel Xeon), summing to 3.1 min.", "r²SCAN+SOC single point with band energies, 4 runs (38 atoms, 54 k-points): from 5.3 min (bands at 11 k-points) to 30 min (with a search for the band edges over many further k-points) on 16 vCPUs (Intel Xeon), summing to 69 min.", "Together these used 22 vCPU-hours."]}}